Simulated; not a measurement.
{"formula": "LaIrSb", "space_group": "I4_1md", "property": "Bader charges", "method": {"name": "r²SCAN+rVV10, with Bader's analysis of the density", "program": "our DFT code", "known_error": "In our tests on over 100 crystals, our DFT code's and VASP's mean charges of an element differed by 0.01 e in the median, and by about 0.3 e at most, in perchlorates, where our DFT code's match a calculation with all the electrons."}, "notes": ["A Bader charge is not an oxidation state: in a salt it's usually smaller, and in an alloy it also counts how the atoms share the space.", "Our own script averages the atoms' charges, and gives any maximum of the density on a bond between two like atoms of a non-metal or metalloid to those atoms.", "Electrons between the atoms, as in an electride, count as an atom's unless the density has a maximum there.", "The values leave out spin–orbit coupling."], "caution": "The crystal's structure or ground state is in some doubt; see the notes after the results.", "structure": {"cell": {"a": 4.266, "c": 16.421}, "sites": [["La", "4a", 0, 0, 0], ["Ir", "4a", 0, 0, 0.4331], ["Sb", "4a", 0, 0, 0.591]], "relaxed_in": "r²SCAN+rVV10", "starting_structure": "a calculated one from the Alexandria database"}, "values": {"mean_charges_e": {"La": 1.62, "Ir": -1.3, "Sb": -0.32}, "mean_basin_volumes_Å3": {"La": 21.8, "Ir": 27.0, "Sb": 26.0}}, "ground_state": {"method": "r²SCAN+rVV10", "program": "our DFT code", "energy_above_hull_meV_per_atom": 69, "magnetic_order": "none"}, "notes_on_the_results": {"notes": ["The remaining notes are on the crystal's structure and ground state.", "Another structure of this formula, one from the Materials Project in space group Pnma, lies 35 meV per atom below the crystal."]}, "run_times": {"this_property": ["Our DFT code, r²SCAN+rVV10 single point with Bader charges (6 atoms, 576 k-points): 38 s on 4 vCPUs (Intel Xeon)."]}}